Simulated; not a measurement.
{"formula": "K4Y3ScTe8", "space_group": "R-3m", "property": "Bader charges", "method": {"name": "r²SCAN+rVV10, with Bader's analysis of the density", "program": "our DFT code", "known_error": "In our tests on over 100 crystals, our DFT code's and VASP's mean charges of an element differed by 0.01 e in the median, and by about 0.3 e at most, in perchlorates, where our DFT code's match a calculation with all the electrons."}, "notes": ["A Bader charge is not an oxidation state: in a salt it's usually smaller, and in an alloy it also counts how the atoms share the space.", "Our own script averages the atoms' charges, and gives any maximum of the density on a bond between two like atoms of a non-metal or metalloid to those atoms.", "The values leave out spin–orbit coupling.", "The remaining notes are on the crystal's structure and ground state.", "The gap in r²SCAN+rVV10 is typically 20 to 30% too narrow, by our tests.", "With spin–orbit coupling a gap in r²SCAN+rVV10 is usually too narrow, so it needn't be nearer the real one than the gap without."], "values": {"mean_charges_e": {"K": 0.79, "Y": 1.88, "Sc": 1.74, "Te": -1.32}, "mean_basin_volumes_Å3": {"K": 22.2, "Y": 16.5, "Sc": 12.4, "Te": 49.7}}, "structure": {"cell": {"a": 8.84, "c": 24.284}, "sites": [["K", "3a", 0, 0, 0], ["K", "9e", 0.5, 0, 0], ["Y", "9d", 0.5, 0, 0.5], ["Sc", "3b", 0, 0, 0.5], ["Te", "6c", 0, 0, 0.2378], ["Te", "18h", 0.1617, 0.8383, 0.5692]], "relaxed_in": "r²SCAN+rVV10", "starting_structure": "a calculated one from the Alexandria database"}, "ground_state": {"method": "r²SCAN+rVV10", "program": "our DFT code", "energy_above_hull_meV_per_atom": 6, "magnetic_order": "none"}, "run_times": {"this_property": ["Our DFT code, r²SCAN+rVV10 single point with Bader charges (16 atoms, 108 k-points): 25 s on 16 vCPUs (Intel Xeon)."]}}